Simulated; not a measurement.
{"formula": "ScZn4Ga", "space_group": "P6/mmm", "property": "plasma frequency and Fermi velocity", "method": {"name": "r²SCAN", "program": "The DFT code and BoltzTraP2 26.3.1", "known_error": "In our tests on 28 metals, its plasma frequencies missed the measured ones by 13% in the median and were mostly too high, most of all in the magnets Fe and FeSn, at 1.7 and 2.6 times the measured."}, "notes": ["BoltzTraP2 interpolated the bands from 189 irreducible k-points. The sums over the Fermi surface are at 300 K, without spin–orbit coupling. The plasma frequency is Drude's, unscreened. All electrons are taken to have one mean free path λ, which isn't calculated. Correlations that make electrons heavier are left out."], "values": {"plasma_frequency_eV": 6.34, "rms_fermi_velocity_1e5_m_per_s": 8.53, "resistivity_times_mean_free_path_1e-16_ohm_m2": 10.9, "lowest_plasma_frequency_eV": 5.7, "highest_plasma_frequency_eV": 7.46, "resistivity_times_mean_free_path_along_best_axis_1e-16_ohm_m2": 8.77, "resistivity_times_mean_free_path_along_worst_axis_1e-16_ohm_m2": 12.5}, "structure": {"cell": {"a": 4.368, "c": 5.808}, "sites": [["Sc", "1a", 0, 0, 0], ["Zn", "4h", "1/3", "2/3", 0.2398], ["Ga", "1b", 0, 0, 0.5]], "relaxed_in": "r²SCAN", "starting_structure": "a calculated one from the Alexandria database"}, "ground_state": {"method": "r²SCAN", "program": "dft", "energy_above_hull_meV_per_atom": 98, "magnetic_order": "none"}, "notes_on_the_results": {"notes": ["The plasma frequency is 5.70 eV in the ab plane and 7.46 along c, with a root mean square of 6.34. On their own k-mesh, these sums have 0.34 states per eV and atom at the Fermi level.", "The resistivity times λ is 12.5 × 10⁻¹⁶ Ω m² in the ab plane and 8.77 along c, with a harmonic mean of 10.9."]}, "run_times": {"this_property": ["r²SCAN single point with band energies, 3 runs (6 atoms, 567 k-points): from 9 s (bands at 80 k-points) to 14 s (bands at 320 k-points) on 4 vCPUs (AMD EPYC), summing to 33 s.", "BoltzTraP2, band interpolation and Boltzmann transport, 2 runs (6 atoms, 6 bands): 9 s (80 irreducible k-points) and 9 s (189 irreducible k-points) on 4 vCPUs (AMD EPYC).", "Together these used 3.4 vCPU-minutes."]}}